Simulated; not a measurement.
{"formula": "RhSF", "space_group": "P2_1/c", "property": "relaxed structure and formation energy", "method": {"name": "r²SCAN", "program": "dft", "known_error": "On oxides and halides in our tests, it missed measured formation enthalpies by 0.07 eV per atom and volumes by 1% on average. Its competing phases and elements may have used any of our builds. Put on one zero, their energies agreed within 0.13 meV per atom in nine of ten, but about one magnetic run in fifty ended in another state."}, "notes": ["A learned potential took the relaxation's first steps, and DFT finished it. No distortion of lower symmetry was looked for, except any that an order of spins or orbitals brings, so the crystal may be unstable against one.", "The hull is built from a list of measured and predicted phases of these elements, in the same method. Most of those were relaxed by a learned potential and then loosely by DFT, which in a few left the potential's cell as it was.", "In our tests the cohesive energies of 22 transition metals missed by 0.4 eV per atom on average, and a compound carries its elements' errors in proportion.", "The formation energy is relative to fcc Rh, orthorhombic S₈ and F₂ molecules."], "caution": "Some of these results are doubtful; see the notes after them.", "values": {"formation_energy_eV_per_atom": -1.126, "energy_above_hull_meV_per_atom": 90, "cohesive_energy_eV_per_atom": 4.22, "band_gap_eV": 0.71, "gap_is_direct": false, "least_direct_gap_eV": 0.87, "density_g_per_cm3": 5.9, "volume_Å3_per_atom": 14.45, "magnetic_order": "none", "dimensions_of_bonding": 3, "is_polar": false, "nearest_neighbours_Å": {"Rh–F": 2.18, "Rh–S": 2.22}, "neighbours": {"Rh": "3 F (1 at 2.18, 1 at 2.19 and 1 at 2.30 Å) and 3 S (1 at 2.22 and 2 at 2.26 Å) [RhF₃S₃ octahedron, uneven bonds, angles 78 to 104°]", "S": "3 Rh (1 at 2.22 and 2 at 2.26 Å)", "F": "3 Rh (1 at 2.18, 1 at 2.19 and 1 at 2.30 Å)"}, "shortest_distances_of_other_pairs_Å": {"Rh–Rh": 3.4}, "lowest_mixture_of_other_formulas": [{"formula": "Rh2S3", "space_group": "Pbcn", "share_of_atoms": 0.556, "formation_energy_eV_per_atom": -0.626, "structure_is_from": "the Materials Project"}, {"formula": "RhF3", "space_group": "R-3c", "share_of_atoms": 0.444, "formation_energy_eV_per_atom": -1.811, "structure_is_from": "the Materials Project"}], "energy_above_that_mixture_meV_per_atom": 26}, "structure": {"cell": {"a": 6.02, "b": 5.179, "c": 5.937, "beta": 110.51}, "sites": [["Rh", "4e", 0.243, 0.0075, 0.2587], ["S", "4e", 0.1416, 0.1117, 0.8667], ["F", "4e", 0.3975, 0.6655, 0.1144]], "relaxed_in": "r²SCAN", "before_relaxation": {"source": "a calculated one from the Alexandria database", "space_group": "P2_1/c", "cell": {"a": 6.137, "b": 5.204, "c": 6.021, "beta": 110.54}, "sites": [["Rh", "4e", 0.2399, 0.0112, 0.2583], ["S", "4e", 0.1401, 0.1073, 0.867], ["F", "4e", 0.3979, 0.6634, 0.1149]]}}, "notes_on_the_results": {"notes": ["Through its 3 S and 3 F, Rh shares edges with 2 Rh, and corners with 8 Rh (Rh–S/F–Rh 120 to 130°).", "The crystal lies 90 meV per atom above another structure of this formula, one built by analogy with a form of RhSeF, in space group P3m1. That structure has a formation energy of −1.217 eV per atom and 15.7 Å³ per atom, and is listed with 3 atoms in its primitive cell. On its own mesh of k-points, that structure's gap is 1.3 eV in r²SCAN.", "No moments survive from a start with parallel spins.", "The band gap is indirect, from a point near k = (0.48, 0, −0.44) to a point near k = (0.23, 0.15, 0.08). The least direct gap lies at a point near k = (0.18, 0, 0.23). Here k is in the reciprocal axes of the conventional cell.", "In our tests on compounds of Rh, Ir, Pd, Pt or Au with oxygen or a halogen, so narrow a gap in r²SCAN was typically 45 to 65% narrower than HSE06's, which may itself be too wide."]}, "run_times": {"relaxation_and_ground_state": ["The learned potential PET-MAD, first guess at the structure, which DFT may not use (12 atoms): 16 s on 4 vCPUs (AMD EPYC).", "r²SCAN single point, 3 runs (12 atoms): from 10 s (60 k-points, spin-polarised) to 18 s (240 k-points) on 4 vCPUs (AMD EPYC), summing to 45 s.", "r²SCAN relaxation (12 atoms, 96 k-points, 7 steps): 10 s on 16 vCPUs (AMD EPYC).", "r²SCAN single point with band energies (12 atoms, 120 k-points, bands at 229 k-points): 8 s on 16 vCPUs (AMD EPYC).", "r²SCAN single point with band energies, 2 runs (12 atoms, 120 k-points): 13 s (bands at 26 k-points) and 15 s (bands at 56 k-points) on 4 vCPUs (AMD EPYC).", "Together these used 11 vCPU-minutes."]}}